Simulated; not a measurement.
{"reaction": "V(SiMe3)Cl3 → VCl3 + SiMe3", "what": "Loss of SiMe3 from trichloro(trimethylsilyl)vanadium as a radical, in the gas", "ligands": {"SiMe3": "trimethylsilyl"}, "about": "Each species is calculated as one uncharged molecule in vacuum, in its lowest form found, whatever its form in a real solid, liquid or vapour. Molecules are chosen to fill series, and some have never been made.", "series": ["Loss of SiMe3 from M(SiMe3)Cl3 as a radical, in the gas", "Loss of X from VCl3X as a radical, in the gas"], "method": {"program": "The DFT code, in Gaussian basis sets, with all electrons and scalar relativity (X2C).", "structures": "Shapes, conformers and spins were searched with the learned potential OrbMol-v2. The lowest few of each spin were then relaxed in PBE0-D3(BJ), which also gave the harmonic vibrations. That used x2c-TZVPPall on C and H, and the energies' basis on other atoms.", "energies": "Single points on those structures, each with a search for lower electronic states, in x2c-TZVPPall (quadruple zeta from K on) with added diffuse functions, and with no counterpoise correction. Open shells are unrestricted, and so is a singlet where that lowers it. Each species has the spin that is lowest in ωB97M-V, which is the main method. ωB97M(2) is a double hybrid. Its second-order term can fail badly for a partly filled d shell, above all in the first row.", "CCSD(T)": "On restricted Hartree–Fock orbitals, in x2c-TZVPPall, plus MP2's change on going to x2c-QZVPPall with added diffuse functions. Hf to Hg instead have cc-pwCVTZ-PP and cc-pwCVQZ-PP, with core potentials. The valence is correlated, with any shells just under it, and the rest is frozen. It isn't extrapolated to a complete basis. Where CCSD(T)'s reference wasn't Hartree–Fock's lowest determinant, both runs of MP2 kept that reference, by maximum overlap. ", "thermal_terms": "An ideal gas at 1 bar, of rigid rotors with PBE0-D3(BJ)'s unscaled harmonic vibrations. The entropy of modes under about 100 cm⁻¹ is damped by Grimme's formula. Only one conformer counts, so entropies and free energies of floppy molecules are rough. All the methods share these terms, and the spin–orbit shift.", "charges_and_bond_orders": "Intrinsic charges and spin populations come from the DFT code's own form of intrinsic atomic orbitals, and bond orders are Wiberg–Mayer indices in similar orbitals.", "spin_orbit_coupling": "Only degenerate radicals' first-order lowering is counted, from their PBE0 orbitals, or for a free atom from the DFT code's built-in PBE atom."}, "check_against_measurements": "This reaction counts as unchecked, as the check had too few cases like it. On 30 measured transition metals' bond enthalpies (nearly all to F, Cl or methyl, and none of them to Zr or Hf), ωB97M-V is off by a mean of 18 kJ/mol (4.8%), and passes the marks that were set beforehand.", "check_of_the_search": "Of 139 random reactions that were searched again, with 2.5 times the effort and other random starts, 0 of 263 species and 2 of 32 saddles came out over 4 kJ/mol lower. The largest fall in a barrier was 41 kJ/mol (13%). The reaction enthalpies moved by a mean of 0.1 kJ/mol (0.04%). That leaves out 1 whose repeat hadn't ended.", "doubts": ["Some of these results are doubtful; see the notes after them."], "products_less_reactants": {"enthalpy_at_298_K_kJ_per_mol": {"ωB97M-V": 165.1, "PBE0-D3(BJ)": 156.4, "r²SCAN-D4": 168.9, "ωB97M(2)": 184.1, "CCSD(T)": 181.9}, "agreement": "The 5 values agree on its sign. They span 28 kJ/mol, or 17% of ωB97M-V's.", "its_parts_kJ_per_mol": {"ωB97M-V electronic energy": 172.1, "spin–orbit shift": -1.0, "PBE0-D3(BJ) zero-point energy": -5.7, "heating to 298 K": -0.4}, "PBE0-D3(BJ)_entropy_at_298_K_J_per_mol_K": 180, "ωB97M-V_Gibbs_energy_at_1_bar_kJ_per_mol": {"298 K": 111, "500 K": 72, "700 K": 34}, "D3(BJ)_dispersion's_part_of_PBE0's_value_kJ_per_mol": 23.1}, "the_broken_bond_in_PBE0-D3(BJ)": {"ligand": "SiMe3", "distances_Å": {"V–Si": 2.497}, "bond_order": 0.78, "relaxed_force_constant_N_per_m": 110, "ligand's_intrinsic_charge_e": 0.11, "ligand's_Bader_charge_e": 0.24, "electronic_energy_to_part_the_unrelaxed_fragments_kJ_per_mol": 166, "their_relaxation_afterwards_kJ_per_mol": {"the rest": -3, "the ligand": -1}}, "ceilings_on_the_rate": {"method": "A rough ceiling, as no path was searched: the equilibrium constant, times the rate at which the two products would rejoin if every collision of hard spheres 5 Å across did so, and at most kT/h. A barrier to rejoining, a change of spin or the need to line up makes the real rate lower, perhaps by powers of ten. It's the forward rate alone, in the high-pressure limit, so a small molecule at a reactor's pressure can be far slower, and a surface far faster. The rates aren't checked against measurements, and an error of 10 kJ/mol changes one 8-fold at 300 °C. The methods share their entropies, whose error can be tenfold too, and isn't in the spread.", "200 °C": {"log10_of_the_rate_per_s": {"ωB97M-V": 1.2, "PBE0-D3(BJ)": 2.1, "r²SCAN-D4": 0.7, "ωB97M(2)": -0.9, "CCSD(T)": -0.7}, "spread_across_methods_in_powers_of_ten": 3.1, "in_ωB97M-V": {"set_by": "the products' parting", "ΔH_kJ_per_mol": 163, "log10_of_the_prefactor_of_exp(−ΔH/RT)_per_s": 19.1}}, "300 °C": {"log10_of_the_rate_per_s": {"ωB97M-V": 4.4, "PBE0-D3(BJ)": 5.2, "r²SCAN-D4": 4.0, "ωB97M(2)": 2.6, "CCSD(T)": 2.8}, "spread_across_methods_in_powers_of_ten": 2.5, "in_ωB97M-V": {"set_by": "the products' parting", "ΔH_kJ_per_mol": 161, "log10_of_the_prefactor_of_exp(−ΔH/RT)_per_s": 19.0}}, "400 °C": {"log10_of_the_rate_per_s": {"ωB97M-V": 6.6, "PBE0-D3(BJ)": 7.3, "r²SCAN-D4": 6.3, "ωB97M(2)": 5.1, "CCSD(T)": 5.3}, "spread_across_methods_in_powers_of_ten": 2.2, "in_ωB97M-V": {"set_by": "the products' parting", "ΔH_kJ_per_mol": 160, "log10_of_the_prefactor_of_exp(−ΔH/RT)_per_s": 19.0}}}, "species": [{"species": "V(SiMe3)Cl3", "name": "trichloro(trimethylsilyl)vanadium", "formula": "C3H9Cl3SiV", "spin": "doublet", "⟨S²⟩_in_ωB97M-V": 0.776, "starts_relaxed": {"by the learned potential": 16, "by DFT, until clearly higher": 1}, "in_PBE0-D3(BJ)": {"bonds_to_the_centre": [{"ligand": "SiMe3", "count": 1, "distances_Å": {"V–Si": 2.497}, "bond_order": 0.78, "relaxed_force_constant_N_per_m": 110, "ligand's_intrinsic_charge_e": 0.11}, {"ligand": "Cl", "count": 2, "distances_Å": {"V–Cl": 2.151}, "bond_order": 0.93, "relaxed_force_constant_N_per_m": 211, "ligand's_intrinsic_charge_e": -0.38}, {"ligand": "Cl", "count": 1, "distances_Å": {"V–Cl": 2.131}, "bond_order": 0.96, "relaxed_force_constant_N_per_m": 258, "ligand's_intrinsic_charge_e": -0.35}], "angles_degrees": {"Cl–V–Cl": [112, 122], "Cl–V–Si": [94, 97]}, "centre's_charge_e": {"intrinsic": 1.0, "Bader": 1.43}, "centre's_intrinsic_spin_population": 1.16, "dipole_moment_D": 2.33, "highest_filled_level_eV": -7.14, "orbital_gap_eV": 3.7, "zero_point_energy_kJ_per_mol": 302.9, "entropy_at_298_K_J_per_mol_K": 498, "strongest_harmonic_infrared_bands_[cm⁻¹,km/mol]": [[442, 184], [514, 112], [851, 262], [864, 113], [1264, 74]], "atoms_Å": "V 0.000 0.000 0.000; C -3.341 -1.199 0.192; Si -1.608 -1.858 0.444; C -1.221 -3.255 -0.739; C -1.333 -2.378 2.221; H -3.498 -0.882 -0.840; H -4.068 -1.984 0.423; H -3.537 -0.349 0.848; H -0.192 -3.596 -0.620; H -1.886 -4.101 -0.537; H -1.365 -2.948 -1.775; H -2.018 -3.196 2.466; H -1.524 -1.554 2.908; H -0.312 -2.728 2.377; Cl -0.660 1.291 1.589; Cl -0.635 0.261 -2.018; Cl 1.785 -1.086 0.513"}}, {"species": "VCl3", "name": "vanadium trichloride", "formula": "Cl3V", "spin": "triplet", "⟨S²⟩_in_ωB97M-V": 2.016, "spins_tried": ["singlet", "triplet"], "electronic_energies_of_other_low_spins_over_this_one_kJ_per_mol": {"broken-symmetry singlet (a mixture of spins, with ⟨S²⟩ = 0.93 in ωB97M-V)": {"ωB97M-V": 37.4, "PBE0-D3(BJ)": 37.2, "r²SCAN-D4": 33.5, "ωB97M(2)": 37.1}}, "starts_relaxed": {"by the learned potential": 22, "by DFT, until clearly higher": 10}, "in_PBE0-D3(BJ)": {"bonds_to_the_centre": [{"ligand": "Cl", "count": 1, "distances_Å": {"V–Cl": 2.143}, "bond_order": 0.99, "relaxed_force_constant_N_per_m": 260, "ligand's_intrinsic_charge_e": -0.38}, {"ligand": "Cl", "count": 2, "distances_Å": {"V–Cl": 2.154}, "bond_order": 0.94, "relaxed_force_constant_N_per_m": 244, "ligand's_intrinsic_charge_e": -0.4}], "angles_degrees": {"Cl–V–Cl": [114, 123]}, "centre's_charge_e": {"intrinsic": 1.19, "Bader": 1.69}, "centre's_intrinsic_spin_population": 2.1, "dipole_moment_D": 0.61, "highest_filled_level_eV": -7.94, "orbital_gap_eV": 3.92, "zero_point_energy_kJ_per_mol": 9.8, "entropy_at_298_K_J_per_mol_K": 342, "strongest_harmonic_infrared_bands_[cm⁻¹,km/mol]": [[457, 253], [515, 155]], "atoms_Å": "V 0.000 0.000 0.000; Cl -0.416 1.037 -1.829; Cl -1.446 -0.212 1.583; Cl 1.902 -0.922 0.418"}}, {"species": "SiMe3", "name": "trimethylsilyl radical", "formula": "C3H9Si", "smiles": "C[Si](C)C", "spin": "doublet", "⟨S²⟩_in_ωB97M-V": 0.751}], "notes_on_the_results": {"doubts": ["The DFT code warned of VCl3 in CCSD(T) (reference not lowest), so that method's value is less sure."]}, "run_times": ["search over shapes, conformers and spins, with the learned potential OrbMol-v2, 3 runs (4 to 17 atoms): 16 to 63 s each on 4 vCPUs (AMD EPYC).", "PBE0-D3(BJ) relaxations and vibrations, in the DFT code (17 atoms): 615 s on 8 vCPUs (AMD EPYC).", "single points in four functionals, with PBE0's charges and bond orders, in the DFT code (17 atoms): 756 s on 8 vCPUs (AMD EPYC).", "PBE0-D3(BJ) relaxations and vibrations, in the DFT code, 2 runs (4 to 13 atoms): 36 to 1,504 s each on 4 vCPUs (AMD EPYC).", "single points in four functionals, with PBE0's charges and bond orders, in the DFT code, 3 runs (4 to 13 atoms): 38 to 135 s each on 4 vCPUs (AMD EPYC).", "CCSD(T) in a triple-zeta basis, and MP2 in a quadruple-zeta one, in the DFT code (17 atoms): 143 s on one H200.", "CCSD(T) in a triple-zeta basis, and MP2 in a quadruple-zeta one, in the DFT code, 2 runs (4 atoms): 138 to 175 s each on 8 vCPUs (AMD EPYC).", "CCSD(T) in a triple-zeta basis, and MP2 in a quadruple-zeta one, in the DFT code (13 atoms): 49 s on 16 vCPUs (AMD EPYC).", "PBE0-D3(BJ) single points of the two unrelaxed fragments, in the DFT code (4 atoms): 17 s on 4 vCPUs (AMD EPYC)."]}